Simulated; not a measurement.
{"formula": "V4C2SbAs", "space_group": "P-6m2", "property": "plasma frequency and Fermi velocity", "method": {"name": "r²SCAN", "program": "The DFT code and BoltzTraP2 26.3.1", "known_error": "In our tests on 28 metals, its plasma frequencies missed the measured ones by 13% in the median and were mostly too high, most of all in the magnets Fe and FeSn, at 1.7 and 2.6 times the measured."}, "notes": ["BoltzTraP2 interpolated the bands from 255 irreducible k-points. The sums over the Fermi surface are at 300 K, without spin–orbit coupling. The plasma frequency is Drude's, unscreened. All electrons are taken to have one mean free path λ, which isn't calculated. Correlations that make electrons heavier are left out.", "These are the figures of the magnetic order that is given, and can change much with that order.", "The remaining notes are on the crystal's structure and ground state.", "r²SCAN can give a metal moments that are too large, or that the real one lacks, and can choose the wrong order."], "caution": "The crystal's structure or ground state is in some doubt; see the notes after the results.", "values": {"plasma_frequency_eV": 3.12, "rms_fermi_velocity_1e5_m_per_s": 3.43, "resistivity_times_mean_free_path_1e-16_ohm_m2": 18.3, "lowest_plasma_frequency_eV": 2.08, "highest_plasma_frequency_eV": 3.53, "resistivity_times_mean_free_path_along_best_axis_1e-16_ohm_m2": 14.4, "resistivity_times_mean_free_path_along_worst_axis_1e-16_ohm_m2": 40.8}, "structure": {"cell": {"a": 3.132, "c": 11.938}, "sites": [["V", "2g", 0, 0, 0.3525], ["V", "2h", "1/3", "2/3", 0.183], ["C", "2i", "2/3", "1/3", 0.2642], ["Sb", "1a", 0, 0, 0], ["As", "1d", "1/3", "2/3", 0.5]], "relaxed_in": "r²SCAN", "starting_structure": "a calculated one from the Open Quantum Materials Database"}, "ground_state": {"method": "r²SCAN", "program": "dft", "energy_above_hull_meV_per_atom": 84, "magnetic_order": "antiferromagnetic", "kind_of_order_is_decided_in_this_method": false}, "notes_on_the_results": {"notes": ["The plasma frequency is 3.53 eV in the ab plane and 2.08 along c, with a root mean square of 3.12. On their own k-mesh, these sums have 0.40 states per eV and atom at the Fermi level.", "The resistivity times λ is 14.4 × 10⁻¹⁶ Ω m² in the ab plane and 40.8 along c, with a harmonic mean of 18.3.", "The remaining notes are on the crystal's structure and ground state.", "The magnetic order is undecided, since the lowest states are too close to rank with confidence."]}, "run_times": {"this_property": ["r²SCAN single point with band energies, 5 runs (16 atoms, 768 k-points, spin-polarised): from 30 s (bands at 54 k-points) to 79 s (bands at 320 k-points) on 16 vCPUs (AMD EPYC), summing to 4.7 min.", "BoltzTraP2, band interpolation and Boltzmann transport, 3 runs (16 atoms, 24 bands): from 6 s (54 irreducible k-points) to 9 s (255 irreducible k-points) on 4 vCPUs (AMD EPYC), summing to 22 s.", "Together these used 77 vCPU-minutes."]}}